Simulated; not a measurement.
{"material": "Na(110) on RhSi(110) (FeSi structure)", "family": "metal films on silicides and a germanide", "design": {"metal": "Na(110)", "substrate": "RhSi(110)"}, "interface": "Na(110) on RhSi(110) (FeSi structure)", "metal_structure": "bcc", "model": "A clean film on a clean face, at 0 K. It is strained to a common cell with at least six of its atoms to a layer, and never to a smaller one or a multiple of that, even where the two lattices match, so it usually meets the face at many different sites. The work of adhesion is the work to part them, or twice the metal's surface energy if that is less. The contact angle follows from it by the Young–Dupré equation.", "method": "r²SCAN+rVV10 with PAW at 450 eV, in the DFT code. The learned potential PET-MAD searched for the face's reconstruction and the film's placing, and DFT relaxed the lowest that it found, with the ceramic's lower half held and the film's outer layers rigid. There is no dipole correction. Each material's crystal and surface energy, and an insulator's band edges, were calculated once beforehand, and aren't among this design's timed runs.", "check_against_measurements": {"summary": "No measurement of wetting was found for these crystals, so the values are unchecked. On insulating oxides and halides, the same method's changes were 0.73 J/m² off, against 0.84 for predicting none.", "properties": {}}, "work_of_adhesion_J_per_m2": 0.53, "work_to_part_J_per_m2": 1.56, "work_to_part_before_sides_relax_J_per_m2": 1.67, "work_to_part_by_PET_MAD_J_per_m2": 1.32, "given_back_as_sides_relax_J_per_m2": {"film": 0.08, "ceramic": 0.02}, "contact_angle_degrees": 0, "metal_surface_energy_J_per_m2": 0.26, "ceramic_surface_energy_mean_of_both_faces_J_per_m2": 1.93, "first_layer_above_highest_ceramic_atom_angstrom": 1.74, "first_layer_to_nearest_ceramic_atom": {"Na–Si": {"least_angstrom": 2.85, "mean_angstrom": 2.98, "film_atoms": 10, "film_atoms_near_the_least": 10, "near_means_within_angstrom": 0.35}, "Na–Rh": {"least_angstrom": 2.81, "mean_angstrom": 3.04, "film_atoms": 10, "film_atoms_near_the_least": 8, "near_means_within_angstrom": 0.35}}, "in_the_top_angstrom_of_a_cell_of_the_bare_face": "2 Si and 1 Rh", "area_angstrom2": 123.5, "film_principal_strains": [0.0329, -0.0456], "angle_as_laid_between_film_shortest_in_plane_bond_and_face_shortest_repeat_degrees": 0.0, "k_mesh": [3, 2, 1], "crystals": ["RhSi is indexed in P213, with a = 4.672 Å, as DFT relaxed it. It started from the Materials Project's entry mp-1483, which PET-MAD relaxed first."], "structure_relaxed_by_PET_MAD": {"cell_angstrom": [[-6.608, 4.672, 0.0], [-6.608, -14.017, 0.0], [0.0, 0.0, 31.266]], "elements": ["Si", "Si", "Si", "Si", "Si", "Si", "Si", "Si", "Rh", "Rh", "Rh", "Rh", "Rh", "Rh", "Rh", "Rh", "Rh", "Rh", "Rh", "Rh", "Si", "Si", "Si", "Si", "Rh", "Rh", "Rh", "Rh", "Si", "Si", "Si", "Si", "Si", "Si", "Si", "Si", "Si", "Si", "Si", "Si", "Rh", "Rh", "Rh", "Rh", "Rh", "Rh", "Rh", "Rh", "Rh", "Rh", "Rh", "Rh", "Si", "Si", "Si", "Si", "Rh", "Rh", "Rh", "Rh", "Si", "Si", "Si", "Si", "Si", "Si", "Si", "Si", "Si", "Si", "Si", "Si", "Rh", "Rh", "Rh", "Rh", "Rh", "Rh", "Rh", "Rh", "Rh", "Rh", "Rh", "Rh", "Si", "Si", "Si", "Si", "Rh", "Rh", "Rh", "Rh", "Si", "Si", "Si", "Si", "Na", "Na", "Na", "Na", "Na", "Na", "Na", "Na", "Na", "Na", "Na", "Na", "Na", "Na", "Na", "Na", "Na", "Na", "Na", "Na", "Na", "Na", "Na", "Na", "Na", "Na", "Na", "Na", "Na", "Na", "Na", "Na", "Na", "Na", "Na", "Na", "Na", "Na", "Na", "Na"], "positions_angstrom": [[-8.374, -6.336, 5.5], [-8.374, -1.664, 5.5], [-8.374, -11.009, 5.5], [-1.767, -1.664, 5.5], [-10.993, -5.357, 6.058], [-4.385, -5.357, 6.058], [-10.993, -10.029, 6.058], [-4.385, -0.684, 6.058], [-8.96, -8.683, 6.05], [-8.96, -4.011, 6.05], [-2.353, 0.662, 6.05], [-2.353, -4.011, 6.05], [-11.499, -7.642, 6.742], [-4.891, -7.642, 6.742], [-4.891, 1.703, 6.742], [-4.891, -2.97, 6.742], [-6.622, -5.39, 6.918], [-6.622, -0.717, 6.918], [-6.622, -10.062, 6.918], [-6.622, 3.955, 6.918], [-7.163, -7.778, 7.457], [-7.163, -3.106, 7.457], [-7.163, -12.451, 7.457], [-7.163, 1.567, 7.457], [-9.216, -6.316, 7.741], [-9.216, -1.643, 7.741], [-9.216, -10.988, 7.741], [-2.608, -1.643, 7.741], [-9.912, -8.626, 8.247], [-9.912, -3.954, 8.247], [-3.304, 0.719, 8.247], [-3.304, -3.954, 8.247], [-11.595, -6.289, 8.676], [-4.988, -6.289, 8.676], [-4.988, 3.056, 8.676], [-4.988, -1.616, 8.676], [-7.646, -5.423, 9.295], [-7.646, -0.751, 9.295], [-7.646, -10.096, 9.295], [-1.038, -0.751, 9.295], [-12.257, -8.705, 9.315], [-5.649, -8.705, 9.315], [-5.649, 0.64, 9.315], [-5.649, -4.033, 9.315], [-8.26, -7.722, 9.936], [-8.26, -3.05, 9.936], [-8.26, -12.395, 9.936], [-1.652, -3.05, 9.936], [-9.928, -5.386, 10.315], [-3.319, -5.389, 10.306], [-9.93, -10.059, 10.312], [-3.322, -0.719, 10.304], [-10.536, -7.755, 10.929], [-3.929, -7.752, 10.918], [-3.926, 1.587, 10.921], [-3.93, -3.087, 10.916], [-5.924, -11.032, 10.971], [-5.92, -6.375, 10.967], [-5.93, 2.99, 10.958], [-5.93, -1.69, 10.959], [-6.601, -8.617, 11.577], [-6.607, -3.944, 11.553], [-6.597, -13.286, 11.572], [-6.606, 0.722, 11.555], [-8.315, -6.266, 11.978], [-8.311, -1.594, 11.998], [-8.286, -10.936, 11.967], [-1.685, -1.589, 11.972], [-11.067, -5.42, 12.808], [-4.444, -5.436, 12.8], [-11.052, -10.086, 12.772], [-4.442, -0.756, 12.761], [-8.99, -8.622, 12.536], [-9.011, -3.929, 12.535], [-2.381, 0.707, 12.53], [-2.399, -3.964, 12.536], [-11.603, -7.721, 13.394], [-5.005, -7.704, 13.424], [-4.997, 1.623, 13.34], [-5.008, -3.042, 13.367], [-6.739, -5.302, 13.511], [-6.718, -0.636, 13.533], [-6.72, -9.983, 13.557], [-6.708, 4.033, 13.548], [-7.266, -7.697, 14.183], [-7.252, -3.022, 14.151], [-7.256, -12.387, 14.179], [-7.251, 1.655, 14.108], [-9.285, -6.332, 14.234], [-9.257, -1.65, 14.31], [-9.268, -11.022, 14.191], [-2.658, -1.663, 14.221], [-9.831, -8.69, 14.762], [-9.835, -3.998, 14.742], [-3.294, 0.696, 14.748], [-3.29, -3.946, 14.747], [-8.406, -10.587, 16.826], [-5.212, -5.696, 16.028], [-8.524, -6.663, 16.945], [-11.884, -7.663, 16.463], [-1.456, -0.536, 16.633], [-5.029, -1.524, 16.017], [-8.34, -3.099, 17.03], [-5.508, -9.094, 16.34], [-5.05, 2.836, 16.052], [-1.264, -4.426, 16.669], [-7.203, -12.185, 19.824], [-3.97, -6.876, 19.722], [-7.194, -8.44, 19.82], [-10.585, -9.614, 19.662], [-0.536, -1.921, 19.802], [-3.884, -3.174, 19.404], [-7.131, -4.74, 19.907], [-10.596, -5.88, 19.781], [-3.967, 0.641, 19.284], [-7.121, -1.0, 19.915], [-8.917, -11.003, 22.79], [-5.613, -5.863, 22.79], [-8.917, -7.265, 22.79], [-12.221, -8.667, 22.79], [-2.309, -0.723, 22.79], [-5.613, -2.125, 22.79], [-8.917, -3.527, 22.79], [-5.613, -9.601, 22.79], [-5.613, 1.613, 22.79], [-2.309, -4.461, 22.79], [-7.265, -12.171, 25.766], [-3.961, -7.031, 25.766], [-7.265, -8.433, 25.766], [-10.569, -9.835, 25.766], [-0.657, -1.892, 25.766], [-3.961, -3.293, 25.766], [-7.265, -4.695, 25.766], [-10.569, -6.097, 25.766], [-3.961, 0.445, 25.766], [-7.265, -0.957, 25.766]]}, "structure_relaxed_by_DFT": {"cell_angstrom": [[-6.608, 4.672, 0.0], [-6.608, -14.017, 0.0], [0.0, 0.0, 31.266]], "elements": ["Si", "Si", "Si", "Si", "Si", "Si", "Si", "Si", "Rh", "Rh", "Rh", "Rh", "Rh", "Rh", "Rh", "Rh", "Rh", "Rh", "Rh", "Rh", "Si", "Si", "Si", "Si", "Rh", "Rh", "Rh", "Rh", "Si", "Si", "Si", "Si", "Si", "Si", "Si", "Si", "Si", "Si", "Si", "Si", "Rh", "Rh", "Rh", "Rh", "Rh", "Rh", "Rh", "Rh", "Rh", "Rh", "Rh", "Rh", "Si", "Si", "Si", "Si", "Rh", "Rh", "Rh", "Rh", "Si", "Si", "Si", "Si", "Si", "Si", "Si", "Si", "Si", "Si", "Si", "Si", "Rh", "Rh", "Rh", "Rh", "Rh", "Rh", "Rh", "Rh", "Rh", "Rh", "Rh", "Rh", "Si", "Si", "Si", "Si", "Rh", "Rh", "Rh", "Rh", "Si", "Si", "Si", "Si", "Na", "Na", "Na", "Na", "Na", "Na", "Na", "Na", "Na", "Na", "Na", "Na", "Na", "Na", "Na", "Na", "Na", "Na", "Na", "Na", "Na", "Na", "Na", "Na", "Na", "Na", "Na", "Na", "Na", "Na", "Na", "Na", "Na", "Na", "Na", "Na", "Na", "Na", "Na", "Na"], "positions_angstrom": [[-8.374, -6.336, 5.5], [-8.374, -1.664, 5.5], [-8.374, -11.009, 5.5], [-1.767, -1.664, 5.5], [-10.993, -5.357, 6.058], [-4.385, -5.357, 6.058], [-10.993, -10.029, 6.058], [-4.385, -0.684, 6.058], [-8.96, -8.683, 6.05], [-8.96, -4.011, 6.05], [-2.353, 0.662, 6.05], [-2.353, -4.011, 6.05], [-11.499, -7.642, 6.742], [-4.891, -7.642, 6.742], [-4.891, 1.703, 6.742], [-4.891, -2.97, 6.742], [-6.622, -5.39, 6.918], [-6.622, -0.717, 6.918], [-6.622, -10.062, 6.918], [-6.622, 3.955, 6.918], [-7.163, -7.778, 7.457], [-7.163, -3.106, 7.457], [-7.163, -12.451, 7.457], [-7.163, 1.567, 7.457], [-9.216, -6.316, 7.741], [-9.216, -1.643, 7.741], [-9.216, -10.988, 7.741], [-2.608, -1.643, 7.741], [-9.912, -8.626, 8.247], [-9.912, -3.954, 8.247], [-3.304, 0.719, 8.247], [-3.304, -3.954, 8.247], [-11.595, -6.289, 8.676], [-4.988, -6.289, 8.676], [-4.988, 3.056, 8.676], [-4.988, -1.616, 8.676], [-7.646, -5.423, 9.295], [-7.646, -0.751, 9.295], [-7.646, -10.096, 9.295], [-1.038, -0.751, 9.295], [-12.257, -8.705, 9.315], [-5.649, -8.705, 9.315], [-5.649, 0.64, 9.315], [-5.649, -4.033, 9.315], [-8.26, -7.722, 9.936], [-8.26, -3.05, 9.936], [-8.26, -12.395, 9.936], [-1.652, -3.05, 9.936], [-9.928, -5.395, 10.33], [-3.318, -5.4, 10.328], [-9.928, -10.067, 10.324], [-3.322, -0.728, 10.323], [-10.523, -7.761, 10.949], [-3.918, -7.757, 10.943], [-3.915, 1.584, 10.937], [-3.92, -3.091, 10.939], [-5.93, -11.027, 10.954], [-5.93, -6.368, 10.95], [-5.938, 2.997, 10.944], [-5.941, -1.682, 10.944], [-6.584, -8.63, 11.581], [-6.593, -3.957, 11.556], [-6.586, -13.302, 11.574], [-6.596, 0.71, 11.56], [-8.254, -6.278, 11.971], [-8.253, -1.603, 11.996], [-8.229, -10.946, 11.96], [-1.629, -1.598, 11.966], [-11.01, -5.434, 12.761], [-4.385, -5.449, 12.767], [-11.004, -10.101, 12.736], [-4.393, -0.769, 12.731], [-8.919, -8.641, 12.513], [-8.937, -3.946, 12.513], [-2.312, 0.698, 12.507], [-2.323, -3.967, 12.512], [-11.549, -7.746, 13.32], [-4.949, -7.73, 13.355], [-4.947, 1.601, 13.267], [-4.953, -3.068, 13.298], [-6.68, -5.298, 13.522], [-6.664, -0.629, 13.553], [-6.66, -9.981, 13.568], [-6.657, 4.037, 13.564], [-7.196, -7.692, 14.191], [-7.181, -3.02, 14.175], [-7.197, -12.376, 14.174], [-7.185, 1.667, 14.138], [-9.234, -6.342, 14.174], [-9.202, -1.658, 14.25], [-9.223, -11.027, 14.144], [-2.612, -1.66, 14.17], [-9.777, -8.696, 14.738], [-9.781, -4.003, 14.723], [-3.248, 0.693, 14.723], [-3.226, -3.948, 14.721], [-8.379, -10.586, 16.788], [-5.147, -5.719, 16.009], [-8.508, -6.626, 16.896], [-11.848, -7.662, 16.443], [-1.415, -0.578, 16.605], [-4.968, -1.612, 15.996], [-8.32, -3.084, 17.06], [-5.481, -9.067, 16.344], [-5.004, 2.838, 15.998], [-1.203, -4.465, 16.688], [-7.184, -12.196, 19.781], [-3.964, -6.884, 19.713], [-7.187, -8.451, 19.775], [-10.582, -9.588, 19.623], [-0.523, -1.928, 19.79], [-3.882, -3.206, 19.418], [-7.106, -4.737, 19.868], [-10.585, -5.855, 19.741], [-3.976, 0.627, 19.315], [-7.122, -1.005, 19.923], [-8.913, -11.006, 22.766], [-5.609, -5.866, 22.766], [-8.913, -7.268, 22.766], [-12.217, -8.67, 22.766], [-2.305, -0.726, 22.766], [-5.609, -2.128, 22.766], [-8.913, -3.53, 22.766], [-5.609, -9.604, 22.766], [-5.609, 1.61, 22.766], [-2.305, -4.464, 22.766], [-7.261, -12.174, 25.742], [-3.957, -7.034, 25.742], [-7.261, -8.436, 25.742], [-10.565, -9.838, 25.742], [-0.653, -1.895, 25.742], [-3.957, -3.296, 25.742], [-7.261, -4.698, 25.742], [-10.565, -6.1, 25.742], [-3.957, 0.442, 25.742], [-7.261, -0.96, 25.742]]}, "work_of_adhesion_is_capped": "The calculated work to part is larger than the metal's own work of cohesion, so the work of adhesion is the latter. The work to part is the interface's, and a margin of under about 0.1 J/m² doesn't settle which would break first.", "run_times": ["search of a film's placings with PET-MAD (136 atoms): 82 s on 16 vCPUs (AMD EPYC).", "r²SCAN+rVV10 relaxation of a slab, 5 runs (40 to 136 atoms): 37 to 334 s each on 16 vCPUs (AMD EPYC, Intel Xeon)."]}